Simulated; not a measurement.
{"title": "Electromigration barriers: the Si vacancy on reconstructed PdSi(001)", "crystal": {"formula": "PdSi", "structure": "MnP type", "space group": "Pnma (62)", "r²SCAN conventional cell's edges in Å, and its angles": [5.583, 3.45, 6.13, 90.0, 90.0, 90.0]}, "face": "A bare cut that is reconstructed in two of its own cells, with periods of 6.9 and 5.6 Å, at 0° and 90° to [010]. That is the lowest such form that was found, 0.19 J/m² under the relaxed ideal cut in r²SCAN, without spin. The learned potentials PET-MAD and PET-OMat, and our earlier runs of defects on this face, proposed such forms, and DFT relaxed the likely ones. A wider reconstruction, or another cut or composition, may be lower still. It has Si outermost. The face was chosen before that search, among relaxed ideal cuts. Of this plane's 4 cuts this was the lowest in r²SCAN, at the exact composition. Those cuts are all between whole layers. A face with only part of its top layer wasn't among them, and can be lower.", "method": "Plane-wave PAW DFT, in a periodic slab of 208 atoms, 9.4 Å thick, with its lowest layers held, about 15 Å of vacuum and a dipole correction, at the perfect crystal's lattice at 0 K, with no spin–orbit coupling or zero-point energy. The learned potential PET-MAD proposed the starting structures, and gives none of the values. Structures and vibrations are r²SCAN's, without spin, with 0.25 eV of Gaussian smearing and k-points about 0.18 Å⁻¹ apart. Energies are single points on an interpolated mesh that is twice as fine, extrapolated from 0.15 eV of smearing to none, each with a search for lower electronic and magnetic states at 0.29 Å⁻¹. PBEsol and RPBE take those structures, scaled to their own volumes of the crystal. The smooth cutoff's middle is 390 eV in r²SCAN and 360 eV in the others. In our usual cell, of 104 sites, the defect came too near its own image, so the whole search was repeated in this wider one. Forms or routes that had seemed lower in a narrower cell were then tried in this one by DFT, where they fitted. The runs below include every cell's, and our tests of size began from the usual cells. The chemical potentials come from a bulk cell of 96 sites. The vibrations of form 3 and the saddle of hop 6 were run separately, in 103 minutes on an H100, and aren't among its listed runs.", "lab_check": "This method missed its lab check. The main method differed from 11 measured barriers of a metal's own adatom, on faces of Al, Cu, Ir, Rh and W, by 22% on average (9 too high), and gave no value for 1 more. Our limit for passing is 20%. Vacancies, formation energies and compounds' faces are unchecked.", "our_tests": "In r²SCAN, on pure metals, larger slabs moved 47 defects' easiest barriers on average by 5% of their mean size (0.29 eV at most, and 8 by over 10%), their formation energies by 10% (0.22 eV, and 22), and 39 activation energies by 4% (0.28 eV, and 7). Denser k-points moved barriers and activation energies by under 1% on average, and δD's prefactor by up to twofold. Compounds' faces weren't tested so. A search can miss a lower form or route. ", "about": "As this defect travels it carries 1 Si atom the other way. A migration barrier is the highest saddle of the lowest route found on which the defect advances without end, over the lowest form that has the same atoms, which needn't lie on that route. How much it carries depends on its number too, so the activation energy adds its formation energy, with atoms taken from or given to the bulk. That is an effective energy at 300 °C, with the chemical potentials that the bulk's single defects set at the exact composition. δD is its number per area in equilibrium, with its vibrations' entropy, times its diffusion coefficient and an atom's volume, on a terrace with no steps or thermal expansion. Neither δD nor the activation energy is given where it forms for under 0.15 eV in this slab, since a face with so cheap a defect wouldn't stay in this form. Rates are from classical harmonic transition-state theory, with the forms in equilibrium with each other, and are poor for barriers under about 0.15 eV. All methods use r²SCAN's vibrations of all the free atoms, in which any mode under 0.7 THz counts as that, but for a saddle's unstable one. Diffusion is that of a walk on the listed hops. A hop with no prefactor of its own takes that of r²SCAN's limiting one, and a form with no vibrations of its own takes the entropy of r²SCAN's lowest. The walk's count of parallel paths can be threefold off. The temperatures stand for a working chip, an accelerated test and the hottest step in making its wiring, at zero pressure. The current's force isn't calculated here. Lengths are in Å, volumes in Å³, charges in e and moments in μB. Bader charges are rough, and are left out where the program found their basins unstable. In r²SCAN the Si vacancy on (001) rests at 0 K as 2 × Si vacancy and Si adatom, which is 0.20 eV lower, and its barrier counts from there.", "search": {"about": "The potential tried hops of near atoms of either element into an empty site, and of two in a chain where one alone fell back. The defect had to stay within about 5 Å across, with at most three further misplaced atoms or empty sites, and no deeper than 1.6 Å, not counting any rise of the reconstruction. That width left out its displaced neighbours. It sought no saddle over 7 eV. r²SCAN screened the likely hops by single points, and refined the lowest routes by climbing-image elastic bands.", "on the potential": {"forms": 84, "elastic bands": 671}, "in r²SCAN": {"single points": 68, "relaxations": 17, "elastic bands": 22}}, "supercell": [[6.9001, -16.7496, 0.0], [13.8002, 11.1664, 0.0], [0.0, 0.0, 24.0]], "top layers of the clean face, in r²SCAN": {"Si": {"mean Bader charge": 0.25}}, "forms, with energies over each method's lowest": [{"form": 1, "energy, eV": {"r²SCAN": 0.0, "PBEsol": 0.21, "RPBE": 0.0}, "in r²SCAN": {"parts": [{"part": "Si vacancy", "site's depth under the top": 0.3, "neighbours": {"Si": "1 at 1.91, 1 at 2.32", "Pd": "1 at 2.24, 1 at 2.30"}, "neighbours in the perfect cell": {"Si": "1 at 2.27, 1 at 2.36", "Pd": "1 at 2.41, 1 at 2.55"}, "neighbours' mean Bader charges": {"Si": 0.26, "Pd": -0.61}}, {"part": "Si vacancy", "site's depth under the top": 0.3, "neighbours": {"Pd": "1 at 1.96, 1 at 2.26", "Si": "1 at 2.01"}, "neighbours in the perfect cell": {"Si": "1 at 2.27, 1 at 2.36", "Pd": "1 at 2.41, 1 at 2.55"}, "neighbours' mean Bader charges": {"Pd": -0.61, "Si": 0.32}}, {"part": "Si adatom", "height over the top": -0.35, "straight beneath": "no atom", "neighbours": {"Si": "1 at 2.34, 1 at 2.41, 1 at 2.47", "Pd": "1 at 2.46, 1 at 2.54"}, "Bader charge": 0.12}], "the parts' distances from each other": [8.88, 4.02, 5.68], "other atoms far off any site, with that distance": [["Si", 1.65], ["Si", 1.36], ["Si", 0.9], ["Si", 0.61]], "structure": {"elements, in order": "Si48Pd48Si63Pd48", "positions": [[7.7626, -12.1487, 6.5], [11.2127, -12.1487, 6.5], [7.7626, -14.9403, 8.6793], [4.3126, 1.8093, 8.6793], [9.4876, -12.9757, 9.5653], [6.0376, 3.7739, 9.5653], [7.7626, -6.5655, 6.5], [11.2127, -6.5655, 6.5], [7.7626, -9.3571, 8.6793], [11.2127, -9.3571, 8.6793], [9.4876, -7.3925, 9.5653], [12.9377, -7.3925, 9.5653], [7.7626, -0.9823, 6.5], [11.2127, -0.9823, 6.5], [7.7626, -3.7739, 8.6793], [11.2127, -3.7739, 8.6793], [9.4876, -1.8093, 9.5653], [12.9377, -1.8093, 9.5653], [7.7626, 4.6009, 6.5], [11.2127, 4.6009, 6.5], [7.7626, 1.8093, 8.6793], [11.2127, 1.8093, 8.6793], [9.4876, 3.7739, 9.5653], [12.9377, 3.7739, 9.5653], [14.6627, -6.5655, 6.5], [18.1128, -6.5655, 6.5], [14.6627, -9.3571, 8.6793], [11.2127, 7.3925, 8.6793], [16.3877, -7.3925, 9.5653], [12.9377, 9.3571, 9.5653], [14.6627, -0.9823, 6.5], [18.1128, -0.9823, 6.5], [14.6627, -3.7739, 8.6793], [18.1128, -3.7739, 8.6793], [16.3877, -1.8093, 9.5653], [6.0376, -12.9757, 9.5653], [14.6627, 4.6009, 6.5], [4.3126, -6.5655, 6.5], [14.6627, 1.8093, 8.6793], [4.3126, -9.3571, 8.6793], [16.3877, 3.7739, 9.5653], [6.0376, -7.3925, 9.5653], [0.8625, -0.9823, 6.5], [4.3126, -0.9823, 6.5], [14.6627, 7.3925, 8.6793], [4.3126, -3.7739, 8.6793], [2.5875, -1.8093, 9.5653], [6.0376, -1.8093, 9.5653], [9.4876, -13.9415, 7.2284], [6.0376, 2.8081, 7.2284], [2.5875, 0.0165, 7.9509], [6.0376, 0.0165, 7.9509], [0.8625, -0.0165, 10.2937], [4.3126, -0.0165, 10.2937], [9.4876, -8.3583, 7.2284], [12.9377, -8.3583, 7.2284], [9.4876, -11.1499, 7.9509], [12.9377, -11.1499, 7.9509], [7.7626, -11.1829, 10.2937], [11.2127, -11.1829, 10.2937], [9.4876, -2.7751, 7.2284], [12.9377, -2.7751, 7.2284], [9.4876, -5.5667, 7.9509], [12.9377, -5.5667, 7.9509], [7.7626, -5.5997, 10.2937], [11.2127, -5.5997, 10.2937], [9.4876, 2.8081, 7.2284], [12.9377, 2.8081, 7.2284], [9.4876, 0.0165, 7.9509], [12.9377, 0.0165, 7.9509], [7.7626, -0.0165, 10.2937], [11.2127, -0.0165, 10.2937], [16.3877, -8.3583, 7.2284], [12.9377, 8.3913, 7.2284], [9.4876, 5.5997, 7.9509], [12.9377, 5.5997, 7.9509], [7.7626, 5.5667, 10.2937], [11.2127, 5.5667, 10.2937], [16.3877, -2.7751, 7.2284], [6.0376, -13.9415, 7.2284], [16.3877, -5.5667, 7.9509], [19.8378, -5.5667, 7.9509], [14.6627, -5.5997, 10.2937], [18.1128, -5.5997, 10.2937], [16.3877, 2.8081, 7.2284], [6.0376, -8.3583, 7.2284], [16.3877, 0.0165, 7.9509], [6.0376, -11.1499, 7.9509], [14.6627, -0.0165, 10.2937], [18.1128, -0.0165, 10.2937], [2.5875, -2.7751, 7.2284], [6.0376, -2.7751, 7.2284], [2.5875, -5.5667, 7.9509], [6.0376, -5.5667, 7.9509], [14.6627, 5.5667, 10.2937], [4.3126, -5.5997, 10.2937], [2.6244, 0.9667, 11.7558], [6.0066, 0.9633, 11.7584], [7.8176, -12.2028, 12.5943], [11.1094, -12.1924, 12.5917], [2.5511, 1.9949, 15.5882], [0.892, 0.3421, 16.1685], [4.8652, 1.7152, 15.392], [9.4536, -10.1612, 11.7997], [12.9396, -10.2421, 11.7666], [7.8135, -6.5198, 12.7185], [11.2238, -6.6918, 12.6244], [7.8945, -12.8905, 15.1174], [11.1188, -9.4964, 14.7779], [7.6547, -7.6954, 15.1118], [13.1613, -9.4862, 15.8928], [9.4971, -4.5757, 11.7893], [12.9349, -4.6162, 11.7443], [7.73, -1.0057, 12.5231], [11.1649, -0.9991, 12.7578], [7.86, -5.4274, 15.5195], [11.2166, -3.7729, 14.736], [7.7305, -1.7742, 14.9624], [13.2318, -3.778, 15.8723], [9.5044, 0.9518, 11.7521], [12.9193, 0.9686, 11.7525], [7.7997, 4.4843, 12.8141], [11.183, 4.5706, 12.6238], [7.7745, 1.9337, 14.6769], [11.1876, 1.4239, 14.7753], [6.4533, 3.4326, 15.8106], [13.1913, 1.774, 15.9029], [9.4544, 6.5594, 11.8393], [12.9246, 6.5567, 11.7541], [14.71, -6.5644, 12.7227], [18.2084, -6.6362, 12.6863], [7.7195, 5.4085, 15.7191], [11.1669, 7.3146, 14.7772], [14.5192, -7.7474, 15.0762], [13.252, 7.5684, 15.8039], [16.3833, -4.5968, 11.7921], [19.8392, -4.598, 11.7345], [14.7992, -0.9759, 12.6207], [18.2205, -1.0904, 12.7386], [14.7824, -5.5398, 15.5683], [18.1016, -3.7726, 14.6973], [14.5765, -2.0067, 15.0323], [6.2743, -14.5906, 15.782], [16.3873, 1.0061, 11.7868], [6.0526, -10.2338, 11.8016], [14.7128, 4.6309, 12.693], [4.3205, -6.6958, 12.6439], [14.8775, 0.1353, 15.7479], [4.2403, -9.2714, 14.7481], [14.4411, 3.5895, 15.0296], [6.2217, -9.4619, 15.8362], [2.5887, -4.5865, 11.8119], [6.0223, -4.5985, 11.7448], [0.8352, -1.0226, 12.5703], [4.32, -1.0149, 12.7814], [14.7985, 5.7852, 15.6164], [4.2967, -3.7616, 14.7826], [14.6378, 9.4253, 15.0734], [6.3845, -3.5769, 15.8093], [7.7761, -13.9994, 10.9456], [4.291, 2.7589, 10.9459], [9.5283, -13.9422, 13.2644], [5.8889, 2.7872, 13.2867], [2.4843, 0.0282, 13.9785], [6.2075, 0.076, 14.1267], [7.7871, -8.3894, 10.9987], [11.1836, -8.4322, 11.0025], [9.4304, -8.325, 13.4635], [12.9173, -8.4008, 13.3134], [9.496, -11.1959, 14.0416], [12.7654, -11.245, 13.9882], [7.7825, -2.8591, 10.9924], [11.2086, -2.8102, 11.0126], [9.4951, -2.683, 13.404], [12.9681, -2.7594, 13.2892], [9.7343, -5.5001, 14.0428], [12.8135, -5.5821, 13.9878], [7.7672, 2.7875, 11.0146], [11.2206, 2.7593, 10.9565], [9.6481, 2.7341, 13.357], [12.7732, 2.7914, 13.3309], [9.2098, 0.0617, 14.1522], [13.0269, -0.0107, 13.9711], [14.6853, -8.4058, 11.021], [11.1853, 8.3422, 11.0299], [16.3473, -8.3276, 13.4701], [12.9789, 8.3976, 13.3196], [9.5812, 5.5679, 14.1091], [12.8431, 5.6111, 13.9979], [14.6903, -2.8282, 10.9972], [18.0937, -2.8173, 11.0123], [16.3409, -2.7209, 13.4153], [6.1497, -13.9385, 13.2782], [16.6122, -5.5099, 14.0246], [19.9223, -5.5212, 14.0292], [14.6406, 2.7753, 11.0202], [4.3134, -8.43, 11.0112], [16.2807, 2.8729, 13.4055], [6.1114, -8.3666, 13.3106], [16.6156, 0.0909, 14.0353], [6.1807, -11.2156, 14.1048], [14.6836, 8.3158, 10.9998], [4.2951, -2.8068, 11.0291], [2.5502, -2.7111, 13.4486], [6.0525, -2.7178, 13.2987], [2.8408, -5.5023, 14.0812], [5.8947, -5.5263, 13.9873]]}}}, {"form": 2, "energy, eV": {"r²SCAN": 0.2, "PBEsol": 0.21, "RPBE": 0.19}, "in r²SCAN": {"parts": [{"part": "Si vacancy", "site's depth under the top": 0.8}], "other atoms far off any site, with that distance": [["Si", 1.38], ["Si", 1.32], ["Si", 0.84], ["Si", 0.67], ["Si", 0.65]]}}, {"form": 3, "energy, eV": {"r²SCAN": 0.27, "PBEsol": 0.0, "RPBE": 0.29}, "in r²SCAN": {"parts": [{"part": "Si vacancy", "site's depth under the top": 0.8}, {"part": "Si vacancy", "site's depth under the top": 0.0}, {"part": "Si adatom", "height over the top": 0.01, "straight beneath": "no atom", "neighbours": {"Si": "1 at 2.32, 1 at 2.39, 1 at 2.70", "Pd": "1 at 2.54, 1 at 2.69"}}], "the parts' distances from each other": [6.8, 4.27, 3.8], "other atoms far off any site, with that distance": [["Si", 1.41], ["Si", 1.4], ["Si", 1.35], ["Si", 1.32], ["Si", 0.82], ["Si", 0.75], ["Si", 0.63]], "its vibrations' entropy over form 1's, in k": 2.7, "its share of these defects at 300 °C": 0.06}}, {"form": 4, "energy, eV": {"r²SCAN": 0.4, "PBEsol": 0.6, "RPBE": 0.33}, "in r²SCAN": {"parts": [{"part": "Si vacancy", "site's depth under the top": 0.3}], "other atoms far off any site, with that distance": [["Si", 0.69]]}}, {"form": 5, "energy, eV": {"r²SCAN": 0.4, "PBEsol": 0.62, "RPBE": 0.41}, "in r²SCAN": {"parts": [{"part": "Si vacancy", "site's depth under the top": 0.3}, {"part": "Si vacancy", "site's depth under the top": 0.3}, {"part": "Si adatom", "height over the top": -1.22, "straight beneath": "Si, 6.0 down", "neighbours": {"Si": "1 at 2.31, 1 at 2.82", "Pd": "2 at 2.42, 1 at 2.48, 1 at 2.49"}}], "dumbbell": "Si and Si share Si's site, 2.31 Å apart.", "the parts' distances from each other": [6.9, 7.12, 2.04], "other atoms far off any site, with that distance": [["Si", 1.67], ["Si", 1.26], ["Si", 1.19]]}}, {"form": 6, "energy, eV": {"r²SCAN": 0.49, "PBEsol": 0.53, "RPBE": 0.47}, "in r²SCAN": {"parts": [{"part": "Si vacancy", "site's depth under the top": 0.3}, {"part": "Si vacancy", "site's depth under the top": 0.0}, {"part": "Si adatom", "height over the top": -0.12, "straight beneath": "no atom", "neighbours": {"Si": "1 at 2.27, 1 at 2.37", "Pd": "1 at 2.44, 1 at 2.61"}}], "the parts' distances from each other": [5.52, 2.22, 3.71], "other atoms far off any site, with that distance": [["Si", 1.3], ["Si", 1.27], ["Si", 0.71]]}}], "hops, with energies likewise": [{"hop": 1, "from form": 4, "to form": 2, "moves": ["Si goes 1.05 Å", "Si goes 1.03 Å, from Si's site to off the sites", "Si goes 0.77 Å, from Si's site to off the sites"], "saddle, eV": {"r²SCAN": 0.41, "PBEsol": 0.57, "RPBE": 0.36}}, {"hop": 2, "from form": 3, "to form": 6, "moves": ["Si goes 1.37 Å", "Si goes 1.11 Å, from off the sites to Si's site"], "saddle, eV": {"r²SCAN": 0.53, "PBEsol": 0.47, "RPBE": 0.52}}, {"hop": 3, "from form": 5, "to form": 3, "moves": ["Si goes 1.5 Å", "Si goes 1.25 Å, from Si's site to off the sites", "Si goes 1.04 Å, from Si's site to off the sites"], "saddle, eV": {"r²SCAN": 0.54, "PBEsol": 0.67, "RPBE": 0.55}, "note": "To within 0.15 Å, its saddle is also that of hop 4, and they share its rate in the diffusion."}, {"hop": 4, "from form": 5, "to form": 6, "moves": ["Si goes 0.79 Å", "Si goes 0.73 Å, from off the sites to Si's site"], "saddle, eV": {"r²SCAN": 0.54, "PBEsol": 0.67, "RPBE": 0.55}, "note": "To within 0.15 Å, its saddle is also that of hop 3, and they share its rate in the diffusion."}, {"hop": 5, "from form": 2, "to form": 2, "moves": ["Si goes 1.68 Å, from off the sites to Si's site", "Si goes 1.46 Å, from off the sites to Si's site"], "saddle, eV": {"r²SCAN": 0.8, "PBEsol": 0.88, "RPBE": 0.76}, "r²SCAN Vineyard prefactor from form 1, THz": 8.8}, {"hop": 6, "from form": 4, "to form": 6, "moves": ["Si goes 1.98 Å, from Si's site to off the sites", "Si goes 1.84 Å, from Si's site to Si's site", "Si goes 1.3 Å, from Si's site to off the sites", "Si goes 1.29 Å, from Si's site to off the sites"], "saddle, eV": {"r²SCAN": 0.87, "PBEsol": 1.04, "RPBE": 0.82}, "r²SCAN Vineyard prefactor from form 1, THz": 3.0}, {"hop": 7, "from form": 2, "to form": 1, "moves": ["Si goes 2.0 Å, from Si's site to off the sites", "Si goes 2.06 Å, from Si's site to off the sites", "Si goes 1.5 Å, from Si's site to off the sites", "Si goes 1.55 Å, from off the sites to Si's site", "Si goes 1.36 Å, from Si's site to off the sites"], "saddle, eV": {"r²SCAN": 0.94, "PBEsol": 1.07, "RPBE": 0.83}}, {"hop": 8, "from form": 2, "to form": 6, "moves": ["Si goes 2.15 Å, from Si's site to off the sites"], "saddle, eV": {"r²SCAN": 1.01, "PBEsol": 0.85, "RPBE": 0.87}, "r²SCAN Vineyard prefactor from form 1, THz": 120.0}], "directions": {"along [010]": {"the hops in one period of r²SCAN's route, each in some orientation and sense": [8, 6, 1], "limiting hop": {"r²SCAN": 8, "PBEsol": 6, "RPBE": 8}, "migration barrier, eV": {"r²SCAN": 1.01, "PBEsol": 1.04, "RPBE": 0.87, "spread": "0.17 eV, or 18% of their mean size"}, "form 1 isn't on this route, whose barrier from its own lowest form is, in eV": {"r²SCAN": 0.82, "PBEsol": 0.83, "RPBE": 0.67}, "limiting saddle, in r²SCAN": {"moving atoms": [{"element": "Si", "off the straight line": 0.47, "neighbours": {"Pd": "1 at 2.42, 1 at 2.65", "Si": "1 at 2.44, 1 at 2.54, 1 at 2.86"}, "Bader charge": 0.31}], "structure": {"elements, in order": "Si48Pd48Si63Pd48", "positions": [[7.7626, -12.1487, 6.5], [11.2127, -12.1487, 6.5], [7.7626, -14.9403, 8.6793], [4.3126, 1.8093, 8.6793], [9.4876, -12.9757, 9.5653], [6.0376, 3.7739, 9.5653], [7.7626, -6.5655, 6.5], [11.2127, -6.5655, 6.5], [7.7626, -9.3571, 8.6793], [11.2127, -9.3571, 8.6793], [9.4876, -7.3925, 9.5653], [12.9377, -7.3925, 9.5653], [7.7626, -0.9823, 6.5], [11.2127, -0.9823, 6.5], [7.7626, -3.7739, 8.6793], [11.2127, -3.7739, 8.6793], [9.4876, -1.8093, 9.5653], [12.9377, -1.8093, 9.5653], [7.7626, 4.6009, 6.5], [11.2127, 4.6009, 6.5], [7.7626, 1.8093, 8.6793], [11.2127, 1.8093, 8.6793], [9.4876, 3.7739, 9.5653], [12.9377, 3.7739, 9.5653], [14.6627, -6.5655, 6.5], [18.1128, -6.5655, 6.5], [14.6627, -9.3571, 8.6793], [11.2127, 7.3925, 8.6793], [16.3877, -7.3925, 9.5653], [12.9377, 9.3571, 9.5653], [14.6627, -0.9823, 6.5], [18.1128, -0.9823, 6.5], [14.6627, -3.7739, 8.6793], [18.1128, -3.7739, 8.6793], [16.3877, -1.8093, 9.5653], [6.0376, -12.9757, 9.5653], [14.6627, 4.6009, 6.5], [4.3126, -6.5655, 6.5], [14.6627, 1.8093, 8.6793], [4.3126, -9.3571, 8.6793], [16.3877, 3.7739, 9.5653], [6.0376, -7.3925, 9.5653], [0.8625, -0.9823, 6.5], [4.3126, -0.9823, 6.5], [14.6627, 7.3925, 8.6793], [4.3126, -3.7739, 8.6793], [2.5875, -1.8093, 9.5653], [6.0376, -1.8093, 9.5653], [9.4876, -13.9415, 7.2284], [6.0376, 2.8081, 7.2284], [2.5875, 0.0165, 7.9509], [6.0376, 0.0165, 7.9509], [0.8625, -0.0165, 10.2937], [4.3126, -0.0165, 10.2937], [9.4876, -8.3583, 7.2284], [12.9377, -8.3583, 7.2284], [9.4876, -11.1499, 7.9509], [12.9377, -11.1499, 7.9509], [7.7626, -11.1829, 10.2937], [11.2127, -11.1829, 10.2937], [9.4876, -2.7751, 7.2284], [12.9377, -2.7751, 7.2284], [9.4876, -5.5667, 7.9509], [12.9377, -5.5667, 7.9509], [7.7626, -5.5997, 10.2937], [11.2127, -5.5997, 10.2937], [9.4876, 2.8081, 7.2284], [12.9377, 2.8081, 7.2284], [9.4876, 0.0165, 7.9509], [12.9377, 0.0165, 7.9509], [7.7626, -0.0165, 10.2937], [11.2127, -0.0165, 10.2937], [16.3877, -8.3583, 7.2284], [12.9377, 8.3913, 7.2284], [9.4876, 5.5997, 7.9509], [12.9377, 5.5997, 7.9509], [7.7626, 5.5667, 10.2937], [11.2127, 5.5667, 10.2937], [16.3877, -2.7751, 7.2284], [6.0376, -13.9415, 7.2284], [16.3877, -5.5667, 7.9509], [19.8378, -5.5667, 7.9509], [14.6627, -5.5997, 10.2937], [18.1128, -5.5997, 10.2937], [16.3877, 2.8081, 7.2284], [6.0376, -8.3583, 7.2284], [16.3877, 0.0165, 7.9509], [6.0376, -11.1499, 7.9509], [14.6627, -0.0165, 10.2937], [18.1128, -0.0165, 10.2937], [2.5875, -2.7751, 7.2284], [6.0376, -2.7751, 7.2284], [2.5875, -5.5667, 7.9509], [6.0376, -5.5667, 7.9509], [14.6627, 5.5667, 10.2937], [4.3126, -5.5997, 10.2937], [2.5698, 1.0054, 11.7959], [6.0409, 0.9645, 11.7246], [7.8145, -12.0879, 12.6437], [11.2022, -12.3049, 12.6706], [1.0212, 0.2644, 15.5956], [-0.5868, 1.9853, 15.8352], [4.2965, 1.8498, 14.7535], [9.4817, -10.1624, 11.8075], [12.938, -10.2174, 11.7458], [7.7697, -6.5522, 12.5854], [11.1911, -6.704, 12.6922], [7.8424, -10.6251, 15.5207], [11.2125, -9.3059, 14.6932], [7.6655, -6.8477, 15.0866], [13.1851, -9.4182, 15.918], [9.4866, -4.6142, 11.7793], [12.9341, -4.628, 11.7457], [7.7853, -0.9444, 12.7256], [11.1713, -1.1669, 12.7291], [7.6618, -4.2893, 14.9906], [11.1973, -3.7645, 14.6633], [7.6463, -0.4606, 15.5349], [13.1713, -3.6985, 15.8942], [9.4764, 0.9677, 11.8331], [12.9146, 0.9719, 11.7451], [7.78, 4.6135, 12.7096], [11.2959, 4.5265, 12.6963], [6.3094, 1.5459, 15.8968], [11.1613, 1.7562, 14.7565], [7.6445, 3.3394, 15.1164], [13.2381, 2.0983, 15.7802], [9.4726, 6.5792, 11.7819], [12.942, 6.5628, 11.7618], [14.7052, -6.4876, 12.6894], [18.1183, -6.6925, 12.6592], [7.8607, 5.5687, 15.5837], [11.1016, 7.4333, 14.658], [14.5108, -7.6202, 15.1042], [13.006, 7.3685, 15.9254], [16.3716, -4.5738, 11.7972], [19.8493, -4.6118, 11.744], [14.7252, -0.9061, 12.6836], [18.1268, -1.1327, 12.6864], [14.7889, -5.4061, 15.599], [18.0865, -3.6947, 14.7078], [14.4962, -1.8854, 15.0874], [7.6129, -12.8982, 15.0722], [16.3915, 0.9831, 11.7964], [6.0382, -10.1737, 11.7335], [14.6754, 4.6002, 12.5729], [4.233, -6.6721, 12.646], [14.7895, 0.3384, 15.5832], [4.3622, -9.2964, 14.7254], [14.6547, 3.9022, 14.978], [6.392, -8.7856, 15.8013], [2.5664, -4.6027, 11.8239], [6.0241, -4.6105, 11.726], [0.9092, -0.9321, 12.714], [4.2465, -1.2271, 12.678], [15.5296, 7.1388, 15.737], [4.4172, -3.6821, 14.8201], [14.3512, 9.2153, 15.2167], [6.3792, -2.4937, 15.7888], [7.8021, -13.9852, 10.9882], [4.2854, 2.7396, 11.0089], [9.3694, -13.8497, 13.463], [6.1158, 2.8008, 13.2922], [2.8209, 0.0982, 14.0297], [5.7991, -0.0247, 13.9323], [7.7934, -8.4189, 10.976], [11.2115, -8.4152, 11.0063], [9.3972, -8.2868, 13.4115], [13.0362, -8.353, 13.2863], [9.7101, -11.0602, 14.0851], [12.7923, -11.1568, 13.9982], [7.7941, -2.809, 10.9663], [11.209, -2.8306, 11.0044], [9.3478, -2.8323, 13.418], [13.0372, -2.7736, 13.2862], [9.5995, -5.5329, 14.1185], [12.8089, -5.5595, 14.0059], [7.8047, 2.7627, 10.9995], [11.1834, 2.7591, 11.0373], [9.4134, 2.8287, 13.465], [12.996, 2.8232, 13.3005], [9.6117, -0.0193, 14.1094], [12.8117, 0.0353, 13.9951], [14.6872, -8.3925, 10.9812], [11.1797, 8.3352, 11.0093], [16.2331, -8.2824, 13.41], [12.998, 8.4062, 13.3184], [9.6695, 5.6432, 13.9998], [12.9985, 5.6167, 14.085], [14.6966, -2.8094, 10.9917], [18.093, -2.8337, 11.0149], [16.2614, -2.6856, 13.4544], [6.1492, -13.9141, 13.2835], [16.6286, -5.4803, 14.0518], [19.7045, -5.5213, 14.0032], [14.6809, 2.7396, 10.9878], [4.314, -8.4192, 11.0066], [16.3434, 2.8442, 13.4022], [6.1613, -8.3144, 13.2915], [16.6553, 0.1126, 14.0953], [5.9258, -11.0836, 13.9829], [14.6823, 8.353, 11.0095], [4.2865, -2.8555, 11.0014], [2.4535, -2.7828, 13.5088], [6.2417, -2.7806, 13.2824], [2.5777, -5.6006, 14.1102], [5.8257, -5.534, 13.9868]]}}}, "across [010]": {"the hops in one period of r²SCAN's route, each in some orientation and sense": [5], "limiting hop": {"r²SCAN": 5, "PBEsol": 5, "RPBE": 5}, "migration barrier, eV": {"r²SCAN": 0.8, "PBEsol": 0.88, "RPBE": 0.76, "spread": "0.13 eV, or 16% of their mean size"}, "form 1 isn't on this route, whose barrier from its own lowest form is, in eV": {"r²SCAN": 0.6, "PBEsol": 0.68, "RPBE": 0.56}, "limiting saddle, in r²SCAN": {"moving atoms": [{"element": "Si", "off the straight line": 0.34, "neighbours": {"Si": "1 at 2.29, 1 at 2.37, 1 at 2.50", "Pd": "1 at 2.47"}, "Bader charge": 0.01}, {"element": "Si", "off the straight line": 0.43, "neighbours": {"Si": "1 at 2.29, 1 at 2.36, 1 at 2.53", "Pd": "1 at 2.41, 1 at 2.65"}, "Bader charge": 0.16}], "structure": {"elements, in order": "Si48Pd48Si63Pd48", "positions": [[7.7626, -12.1487, 6.5], [11.2127, -12.1487, 6.5], [7.7626, -14.9403, 8.6793], [4.3126, 1.8093, 8.6793], [9.4876, -12.9757, 9.5653], [6.0376, 3.7739, 9.5653], [7.7626, -6.5655, 6.5], [11.2127, -6.5655, 6.5], [7.7626, -9.3571, 8.6793], [11.2127, -9.3571, 8.6793], [9.4876, -7.3925, 9.5653], [12.9377, -7.3925, 9.5653], [7.7626, -0.9823, 6.5], [11.2127, -0.9823, 6.5], [7.7626, -3.7739, 8.6793], [11.2127, -3.7739, 8.6793], [9.4876, -1.8093, 9.5653], [12.9377, -1.8093, 9.5653], [7.7626, 4.6009, 6.5], [11.2127, 4.6009, 6.5], [7.7626, 1.8093, 8.6793], [11.2127, 1.8093, 8.6793], [9.4876, 3.7739, 9.5653], [12.9377, 3.7739, 9.5653], [14.6627, -6.5655, 6.5], [18.1128, -6.5655, 6.5], [14.6627, -9.3571, 8.6793], [11.2127, 7.3925, 8.6793], [16.3877, -7.3925, 9.5653], [12.9377, 9.3571, 9.5653], [14.6627, -0.9823, 6.5], [18.1128, -0.9823, 6.5], [14.6627, -3.7739, 8.6793], [18.1128, -3.7739, 8.6793], [16.3877, -1.8093, 9.5653], [6.0376, -12.9757, 9.5653], [14.6627, 4.6009, 6.5], [4.3126, -6.5655, 6.5], [14.6627, 1.8093, 8.6793], [4.3126, -9.3571, 8.6793], [16.3877, 3.7739, 9.5653], [6.0376, -7.3925, 9.5653], [0.8625, -0.9823, 6.5], [4.3126, -0.9823, 6.5], [14.6627, 7.3925, 8.6793], [4.3126, -3.7739, 8.6793], [2.5875, -1.8093, 9.5653], [6.0376, -1.8093, 9.5653], [9.4876, -13.9415, 7.2284], [6.0376, 2.8081, 7.2284], [2.5875, 0.0165, 7.9509], [6.0376, 0.0165, 7.9509], [0.8625, -0.0165, 10.2937], [4.3126, -0.0165, 10.2937], [9.4876, -8.3583, 7.2284], [12.9377, -8.3583, 7.2284], [9.4876, -11.1499, 7.9509], [12.9377, -11.1499, 7.9509], [7.7626, -11.1829, 10.2937], [11.2127, -11.1829, 10.2937], [9.4876, -2.7751, 7.2284], [12.9377, -2.7751, 7.2284], [9.4876, -5.5667, 7.9509], [12.9377, -5.5667, 7.9509], [7.7626, -5.5997, 10.2937], [11.2127, -5.5997, 10.2937], [9.4876, 2.8081, 7.2284], [12.9377, 2.8081, 7.2284], [9.4876, 0.0165, 7.9509], [12.9377, 0.0165, 7.9509], [7.7626, -0.0165, 10.2937], [11.2127, -0.0165, 10.2937], [16.3877, -8.3583, 7.2284], [12.9377, 8.3913, 7.2284], [9.4876, 5.5997, 7.9509], [12.9377, 5.5997, 7.9509], [7.7626, 5.5667, 10.2937], [11.2127, 5.5667, 10.2937], [16.3877, -2.7751, 7.2284], [6.0376, -13.9415, 7.2284], [16.3877, -5.5667, 7.9509], [19.8378, -5.5667, 7.9509], [14.6627, -5.5997, 10.2937], [18.1128, -5.5997, 10.2937], [16.3877, 2.8081, 7.2284], [6.0376, -8.3583, 7.2284], [16.3877, 0.0165, 7.9509], [6.0376, -11.1499, 7.9509], [14.6627, -0.0165, 10.2937], [18.1128, -0.0165, 10.2937], [2.5875, -2.7751, 7.2284], [6.0376, -2.7751, 7.2284], [2.5875, -5.5667, 7.9509], [6.0376, -5.5667, 7.9509], [14.6627, 5.5667, 10.2937], [4.3126, -5.5997, 10.2937], [2.5801, 1.0048, 11.809], [6.0541, 0.9408, 11.7445], [7.7793, -12.1293, 12.5815], [11.1931, -12.3061, 12.6833], [0.9262, 0.5948, 15.4888], [-0.5284, 2.4102, 15.817], [4.3308, 1.8539, 14.7021], [9.4858, -10.2009, 11.7805], [12.9409, -10.2288, 11.7473], [7.7793, -6.5212, 12.7129], [11.179, -6.7543, 12.7133], [7.6936, -9.9185, 14.994], [11.2152, -9.3556, 14.6624], [7.7396, -6.2134, 15.5526], [13.1776, -9.4078, 15.9203], [9.477, -4.627, 11.8094], [12.9286, -4.6318, 11.7572], [7.7962, -0.9942, 12.7311], [11.171, -1.1237, 12.689], [6.3869, -4.3414, 16.0853], [11.1037, -3.832, 14.7303], [7.7233, -0.2541, 15.7252], [13.1331, -3.7673, 15.8682], [9.4583, 0.9633, 11.8242], [12.9294, 0.965, 11.7525], [7.8314, 4.6432, 12.7205], [11.2443, 4.4843, 12.6456], [6.3034, 1.6483, 15.9328], [11.1382, 1.75, 14.7297], [7.6325, 3.4117, 15.1133], [13.1564, 1.8872, 15.863], [9.4727, 6.5815, 11.7962], [12.9436, 6.5598, 11.7406], [14.7321, -6.4915, 12.7107], [18.132, -6.7057, 12.6744], [7.8915, 5.6299, 15.5707], [11.1961, 7.451, 14.7128], [14.5226, -7.6356, 15.1022], [13.2155, 7.6189, 15.8413], [16.3671, -4.5743, 11.806], [19.8375, -4.5859, 11.7316], [14.7422, -0.9031, 12.7139], [18.0706, -1.144, 12.6679], [14.7994, -5.4222, 15.5696], [18.1374, -3.6647, 14.7293], [14.4696, -1.9819, 15.0919], [7.6733, -12.4383, 15.0822], [16.3724, 1.0219, 11.8248], [6.0338, -10.1638, 11.7071], [14.732, 4.6579, 12.6911], [4.2943, -6.6859, 12.6461], [14.811, 0.2241, 15.5786], [4.4398, -9.2076, 14.7658], [14.5017, 3.6806, 15.0798], [6.3943, -8.1875, 15.8278], [2.5767, -4.5709, 11.8293], [6.0388, -4.6222, 11.7248], [0.897, -0.9169, 12.6407], [4.258, -1.1226, 12.6223], [14.8042, 5.8952, 15.5911], [4.3591, -3.5904, 14.8392], [14.5162, 9.4814, 15.0754], [6.2846, -2.1209, 15.5554], [7.7996, -14.0025, 10.9737], [4.3053, 2.7458, 10.9998], [9.3909, -13.8766, 13.4302], [6.1362, 2.804, 13.2728], [2.7999, 0.1133, 14.092], [5.8441, -0.0315, 13.9881], [7.7935, -8.388, 10.968], [11.2089, -8.4193, 11.0033], [9.3562, -8.4234, 13.4218], [13.0428, -8.3725, 13.286], [9.6269, -11.1265, 14.1124], [12.805, -11.1689, 13.997], [7.7977, -2.8161, 10.9719], [11.235, -2.8341, 10.9821], [9.4586, -2.7769, 13.3271], [12.9702, -2.7808, 13.3028], [9.6078, -5.6312, 14.0854], [12.8039, -5.5811, 13.9966], [7.8058, 2.7703, 10.9905], [11.1797, 2.7417, 11.0158], [9.3953, 2.8351, 13.453], [12.9693, 2.8111, 13.31], [9.582, -0.0016, 14.093], [12.8152, 0.0163, 13.997], [14.701, -8.3933, 10.994], [11.1912, 8.3353, 11.0158], [16.2883, -8.2788, 13.4457], [13.0555, 8.4174, 13.2941], [9.7452, 5.6627, 14.0407], [12.8442, 5.6446, 13.9969], [14.684, -2.8072, 11.0062], [18.0863, -2.8393, 11.0161], [16.2727, -2.6824, 13.4712], [6.187, -13.9006, 13.2943], [16.6678, -5.4591, 14.066], [19.7054, -5.4835, 13.9845], [14.6868, 2.7672, 11.0115], [4.2924, -8.4153, 11.0167], [16.3206, 2.9235, 13.4866], [6.2513, -8.3407, 13.2893], [16.6838, 0.1665, 14.0939], [5.8535, -11.1033, 13.9514], [14.6903, 8.3457, 10.9827], [4.2754, -2.8464, 10.9948], [2.452, -2.6704, 13.4641], [6.1412, -2.751, 13.23], [2.8644, -5.4089, 14.0968], [5.8525, -5.5283, 13.9866]]}}}}, "in a cell of 104 sites, which isn't used": {"effective formation energy, eV": {"r²SCAN": -0.18, "PBEsol": -0.56, "RPBE": -0.1}, "migration barrier, eV": {"along [010]": {"r²SCAN": 1.26, "PBEsol": 1.55, "RPBE": 1.01}, "across [010]": {"r²SCAN": 0.68, "PBEsol": 0.8, "RPBE": 0.57}}}, "in a cell of 156 sites, which isn't used": {"effective formation energy, eV": {"r²SCAN": -0.16, "PBEsol": -0.56, "RPBE": -0.11}, "migration barrier, eV": {"along [010]": {"r²SCAN": 0.8, "PBEsol": 0.82, "RPBE": 0.7}, "across [010]": {"r²SCAN": 0.65, "PBEsol": 0.82, "RPBE": 0.61}}}, "for reference, copper's vacancy on (111), calculated alike": {"migration barrier, eV": {"r²SCAN": 0.74, "PBEsol": 0.75, "RPBE": 0.63}, "activation energy, with its formation, eV": {"r²SCAN": 1.61, "PBEsol": 1.68, "RPBE": 1.35}}, "doubts": ["Some of these results are doubtful; see the notes after them."], "notes_on_the_results": {"doubts": ["The potential's search left paths untried or unsettled that might be lower.", "On the potential it also had a lower form that was too wide, deep or tangled to be followed.", "From r²SCAN with 156 sites to r²SCAN with the 208 that are used, its effective formation energy goes from -0.16 to -0.52 eV and its barrier along [010] goes from 0.80 to 1.01 eV. That may come from the cell, or from a form or route that one search missed.", "In r²SCAN the Si adatom on (001) forms for under 0.15 eV, so in equilibrium this face wouldn't stay in this form.", "In r²SCAN the Si vacancy on (001) forms for under 0.15 eV, so in equilibrium this face wouldn't stay in this form."]}, "run_times": ["r²SCAN relaxation of the crystal, and its stresses in each functional, in the DFT code (8 atoms): 150 s on 16 vCPUs (AMD EPYC).", "r²SCAN relaxation of the clean face in the DFT code (26 atoms): 16 s on 16 vCPUs (AMD EPYC).", "r²SCAN relaxation, 46 runs (103 to 208 atoms): 10 to 34 s each on one H100.", "r²SCAN single point, with a search for lower electronic states, in the DFT code, 56 runs (103 to 208 atoms): 24 to 90 s each on one H100.", "PBEsol single point, with a search for lower electronic states, in the DFT code, 56 runs (103 to 208 atoms): 15 to 28 s each on one H100.", "RPBE single point, with a search for lower electronic states, in the DFT code, 56 runs (103 to 208 atoms): 16 to 36 s each on one H100.", "r²SCAN vibrations in the DFT code, 3 runs (104 to 208 atoms): 106 to 415 s each on one H100.", "search for forms and paths on a learned potential, 3 runs (103 to 207 atoms): 5,477 to 18,219 s each on 16 vCPUs (AMD EPYC 9755, Intel Xeon).", "r²SCAN single points on proposed structures in the DFT code, 29 runs (103 to 207 atoms): 13 to 36 s each on one H100.", "r²SCAN climbing-image elastic band in the DFT code, 47 runs (103 to 207 atoms): 22 to 134 s each on one H100.", "r²SCAN vibrations, for some of the atoms, in the DFT code, 73 runs (103 to 207 atoms): 95 to 488 s each on one H100.", "search for forms and paths on a learned potential (207 atoms): 9,629 s on 32 vCPUs (AMD EPYC 9755)."]}